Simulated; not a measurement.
{"formula": "MnCoRuSn", "space_group": "F-43m", "property": "magnetic moments under pressure", "method": {"name": "r²SCAN, from cells of slightly less and more volume with the shape and atoms relaxed, at 0 K", "program": "dft", "known_error": "In our tests of r²SCAN on three strongly magnetic metals, the net moment's fall with pressure was within 12% of the measured one in two of them, but three times too small in YFe₂, and in 29 crystals whose d ln m/d ln V was 1 or more, another meta-GGA found no magnetic order in half, and typically differed by a factor of two in the rest."}, "notes": ["The values leave out spin–orbit coupling.", "The remaining notes are on the crystal's structure and ground state.", "r²SCAN puts the magnetic metals Cr, Fe and Co too low in energy beside many of their compounds, so one that has been made can seem unstable, most of all where that element is among its competing phases.", "r²SCAN can give a metal moments that are too large, or that the real one lacks, and can choose the wrong order."], "caution": "The crystal's structure or ground state is in some doubt; see the notes after the results.", "values": {"log_moment_slope_with_log_volume": 0.71, "hydrostatic_bulk_modulus_GPa": 167}, "structure": {"cell": {"a": 6.145}, "sites": [["Mn", "4a", 0, 0, 0], ["Co", "4c", 0.25, 0.25, 0.25], ["Ru", "4d", 0.75, 0.75, 0.75], ["Sn", "4b", 0.5, 0.5, 0.5]], "relaxed_in": "r²SCAN", "starting_structure": "a calculated one from the Open Quantum Materials Database"}, "ground_state": {"method": "r²SCAN", "program": "dft", "energy_above_hull_meV_per_atom": 39, "magnetic_order": "antiferromagnetic"}, "notes_on_the_results": {"notes": ["With 2% less and more volume (steps of 0.02 in ln V), and the shape and atoms relaxed, in the same magnetic order, the pressure changes by +3.50 and −3.17 GPa, which is a bulk modulus of 167 GPa.", "The integral of the spin density's size, which is 1.47 μB per atom, changes by −1.43% when squeezed and by +1.40% when stretched, so d ln m/d ln V is 0.71.", "The remaining notes are on the crystal's structure and ground state.", "In its magnetic order, a distortion shifts atoms by up to 0.04 Å, which is averaged out in the structure that is given."]}, "run_times": {"this_property": ["r²SCAN relaxation in a fixed cell, 5 runs (8 atoms, 864 k-points, spin-polarised): from 47 s (1 step) to 78 s (5 steps) on 16 vCPUs (Intel Xeon), summing to 4.8 min."]}}